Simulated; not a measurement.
{"formula": "LaPuCd2Sb2O2", "space_group": "P4mm", "property": "effective masses", "method": {"name": "r²SCAN without spin–orbit coupling or phonons, as the bare bands' conductivity masses, averaged over each edge's carriers at 300 K", "program": "The DFT code and BoltzTraP2 26.3.1", "known_error": "We have no test on magnets or on bands as narrow as its electrons', whose masses depend strongly on the functional, and whose real carriers often hop as small polarons."}, "notes": ["A carrier's mass is the harmonic mean over directions.", "The distance to the next band is the least at one k-point, among the states within 0.1 eV of the edge.", "The masses are averaged over magnetic domains.", "The moments are held in their order, which a real crystal may have lost at 300 K. Another order, even of nearly the same energy, can halve or double a heavy mass.", "In reality an actinide's 5f bands are much changed by spin–orbit coupling and by correlation, which are left out, so the figures for any edge that is made of them are only a rough guide.", "The remaining notes are on the crystal's structure and ground state.", "A partly filled 5f shell has several states in r²SCAN, and a calculation can end in one that is up to 0.1 eV per atom above the lowest, with another gap and another ranking of the magnetic orders.", "r²SCAN puts the filled 5f levels of plutonium too high and the empty ones too low, so the real gap may be much wider than r²SCAN's.", "The ground state's two gaps alone don't show whether spin–orbit coupling has inverted the bands.", "r²SCAN can choose the wrong magnetic order, or give one to a crystal that really has none."], "caution": "Some of these results are doubtful; see the notes after them.", "structure": {"cell": {"a": 4.322, "c": 9.72}, "sites": [["La", "1a", 0, 0, 0], ["Pu", "1b", 0.5, 0.5, 0.2192], ["Cd", "2c", 0.5, 0, 0.6127], ["Sb", "1a", 0, 0, 0.4149], ["Sb", "1b", 0.5, 0.5, 0.8152], ["O", "2c", 0.5, 0, 0.1182]], "relaxed_in": "r²SCAN", "starting_structure": "a calculated one from the Open Quantum Materials Database"}, "values": {"electron_mass_mₑ": 5.7, "electron_masses_by_direction_mₑ": {"in the ab plane": 4.2, "along c": 20}, "electron_density_of_states_mass_mₑ": 10, "effective_density_of_conduction_states_at_300_K_per_cm3": 8.4e+20, "distance_to_the_next_conduction_band_of_its_spin_eV": 0.06, "hole_mass_mₑ": 0.46, "hole_masses_by_direction_mₑ": {"in the ab plane": 0.33, "along c": 2.2}, "hole_density_of_states_mass_mₑ": 2.9, "effective_density_of_valence_states_at_300_K_per_cm3": 1.3e+20, "distance_to_the_next_valence_band_of_its_spin_eV": 0.0}, "ground_state": {"method": "r²SCAN", "program": "dft", "energy_above_hull_meV_per_atom": 32, "magnetic_order": "antiferromagnetic"}, "notes_on_the_results": {"notes": ["The gap of these bands, 0.26 eV, is well under HSE06's, 1.13, so their edges may be other states than the real ones, or have other shapes.", "The magnetic cell is twice as large as the crystal's primitive cell. That folds the bands, so the next band can be the same one, brought from another wavevector.", "The remaining notes are on the crystal's structure and ground state.", "The ground state's moments on plutonium are the spins alone, without the orbital moments that spin–orbit coupling brings. The real moments on plutonium, and their order, may be quite different, or they may vanish."]}, "run_times": {"this_property": ["r²SCAN single point with band energies, 7 runs (16 atoms, 256 k-points, spin-polarised): from 70 s (bands at 2 k-points) to 8.2 min (bands at 320 k-points) on 16 vCPUs, summing to 32 min.", "BoltzTraP2, band interpolation and Boltzmann transport (16 atoms, 10 bands, 686 irreducible k-points): 15 s on 4 vCPUs (AMD EPYC).", "Together these used 8.6 vCPU-hours."]}}